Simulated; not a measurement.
{"title": "The residual resistivity of amorphous Ti5Si3", "composition, at.%": {"Ti": 62.5, "Si": 37.5}, "the perfect crystal": "Ti5Si3 (Mn5Si3 type), P6_3/mcm (193)", "series": ["The residual resistivity of amorphous Ti–Si", "The residual resistivity of Ti5Si3 (Mn5Si3 type) as it loses its order", "The residual resistivity of amorphous silicides"], "method": "The Kubo–Greenwood formula, summed by our own script on the levels and velocities of plane-wave PAW DFT in VASP 6.6.1, in r²SCAN, PBEsol and LDA, all on structures that PBEsol relaxed at 400 eV on 2×2×2 k-points. Each method has one self-consistent run on each cell, on 8 other inequivalent k-points, at 400 eV, with a Gaussian smearing of 0.1 eV and the PBE PAW datasets Si and Ti_pv. The runs have no spin, and no moments were tried. A periodic cell conducts perfectly by itself, so each one's conductivity, as a mean over directions, was summed with an added scattering rate η of 0.1 to 0.5 eV (a Lorentzian's half width), and fitted to 1/(ρ + aη) + cη. The result is the cells' mean ρ, and the extrapolation is our own. The atoms are at rest, so it leaves out phonons, as well as grain boundaries, surfaces, spin–orbit coupling and localisation beyond the cell.", "structures found by": "Three glasses of 144 atoms in a cube were quenched on the learned potential PET-MAD-XS, which has no spin, with every mass set to 40 u. Each random packing was held at 3200 K for 4 ps, cooled to 960 K at a fixed volume, in 20 ps, and then further at zero pressure. The learned potential PET-MAD relaxed its atoms, and PBEsol then relaxed those and its volume. That is a far faster quench than any real one, and a deposited film may be less dense, differently ordered, partly crystalline or of several phases.", "our tests": "We haven't tested the size of the glass's cell, or the speed of its quench.", "lab check": "This method missed its lab check on glasses. r²SCAN (or PBEsol, for one with moments) was off by a factor of 1.5 on average, where our limit for passing is 1.35, against the measured resistivities of 14 amorphous alloys of transition metals with Si, Al or N. It was too low for 12 of them, and sevenfold too low for the richest in Si. It also put two of Ti with Si in the wrong order, among three pairs that differ only in composition. All were of two elements, only one had N, and none had Cu, Ru, Rh, Ir, B, C, O or two transition metals.", "results": {"r²SCAN": {"the residual resistivity, in µΩ·cm": 208, "the same from each cell alone, µΩ·cm": [207, 203, 214], "the same from η of 0.2 to 0.6 eV, µΩ·cm": 205, "states at the Fermi level, per eV and atom": 0.78, "the perfect crystal's states there": 0.51, "energy over the perfect crystal, eV per atom": 0.29}, "PBEsol": {"the residual resistivity, in µΩ·cm": 198, "the same from each cell alone, µΩ·cm": [196, 194, 204], "the same from η of 0.2 to 0.6 eV, µΩ·cm": 196, "states at the Fermi level, per eV and atom": 0.88, "the perfect crystal's states there": 0.56, "energy over the perfect crystal, eV per atom": 0.278}, "LDA": {"the residual resistivity, in µΩ·cm": 196, "the same from each cell alone, µΩ·cm": [193, 192, 202], "the same from η of 0.2 to 0.6 eV, µΩ·cm": 194, "states at the Fermi level, per eV and atom": 0.89, "the perfect crystal's states there": 0.57, "energy over the perfect crystal, eV per atom": 0.276}}, "the methods' range, as % of their mean": 6, "each element's rough share of the states at the Fermi level within the atoms' spheres, in r²SCAN, %": {"Ti": 97, "Si": 3}, "the relaxed cells, in PBEsol": {"density, g/cm³": 4.37, "the perfect crystal's density, g/cm³": 4.46, "swelling over the perfect crystal with as many atoms, % by volume (unsure by 0.5 points or more)": 2.1, "shortest and typical distance from an atom of the first element to the nearest of the second, Å": {"Si–Si": [2.3, 2.52], "Si–Ti": [2.32, 2.51], "Ti–Ti": [2.43, 2.73]}}, "the first cell": {"vectors, Å": [[13.01, 0.0, 0.0], [0.0, 13.01, 0.0], [0.0, 0.0, 13.01]], "atoms, Å": [["Si", 1.33, 3.0, 0.38], ["Si", 1.73, 10.76, 4.22], ["Si", 12.74, 9.36, 3.53], ["Si", 9.83, 1.16, 11.5], ["Si", 3.61, 12.02, 5.33], ["Si", 0.99, 1.88, 7.05], ["Si", 11.2, 4.86, 10.34], ["Si", 10.68, 3.07, 3.98], ["Si", 6.1, 1.49, 6.56], ["Si", 7.15, 3.58, 0.04], ["Si", 3.15, 8.46, 6.92], ["Si", 1.13, 1.53, 11.41], ["Si", 4.04, 11.64, 0.01], ["Si", 8.41, 5.48, 0.53], ["Si", 10.05, 7.62, 1.56], ["Si", 10.67, 1.99, 0.54], ["Si", 12.95, 7.09, 7.85], ["Si", 3.6, 6.6, 2.33], ["Si", 7.28, 5.96, 5.34], ["Si", 3.24, 10.75, 9.12], ["Si", 9.31, 6.3, 11.36], ["Si", 2.75, 6.91, 10.41], ["Si", 12.65, 11.28, 5.77], ["Si", 3.4, 1.44, 10.97], ["Si", 4.3, 5.62, 11.83], ["Si", 8.11, 12.12, 1.75], ["Si", 6.42, 3.8, 9.58], ["Si", 8.64, 12.3, 4.57], ["Si", 8.88, 7.89, 4.93], ["Si", 9.33, 3.68, 7.17], ["Si", 6.71, 12.97, 9.65], ["Si", 12.73, 11.7, 12.82], ["Si", 6.8, 8.45, 7.65], ["Si", 12.55, 1.6, 3.56], ["Si", 7.17, 9.7, 11.4], ["Si", 7.35, 4.0, 3.89], ["Si", 6.54, 6.16, 8.78], ["Si", 0.49, 4.42, 7.09], ["Si", 2.51, 3.29, 8.52], ["Si", 10.66, 5.37, 2.7], ["Si", 9.96, 0.99, 7.25], ["Si", 11.33, 11.39, 9.32], ["Si", 0.64, 8.76, 0.14], ["Si", 6.2, 10.35, 3.47], ["Si", 3.57, 4.06, 3.35], ["Si", 9.43, 9.08, 8.14], ["Si", 10.17, 11.39, 2.74], ["Si", 0.64, 5.23, 12.97], ["Si", 0.78, 11.37, 9.24], ["Si", 3.86, 9.32, 0.79], ["Si", 9.05, 10.14, 0.21], ["Si", 0.67, 7.06, 3.94], ["Si", 3.96, 4.34, 6.72], ["Si", 1.94, 12.94, 2.58], ["Ti", 11.57, 9.77, 1.36], ["Ti", 4.98, 3.21, 11.87], ["Ti", 2.17, 0.52, 8.91], ["Ti", 1.99, 8.65, 2.51], ["Ti", 12.21, 3.58, 1.76], ["Ti", 4.83, 12.5, 7.84], ["Ti", 10.08, 11.32, 7.07], ["Ti", 11.05, 0.13, 5.07], ["Ti", 13.0, 2.7, 9.21], ["Ti", 1.49, 8.76, 8.97], ["Ti", 7.72, 12.59, 7.03], ["Ti", 7.44, 10.59, 8.97], ["Ti", 8.65, 6.61, 7.32], ["Ti", 12.18, 0.19, 10.78], ["Ti", 3.38, 4.31, 0.83], ["Ti", 12.3, 3.17, 11.84], ["Ti", 11.2, 5.16, 7.77], ["Ti", 1.96, 10.94, 6.93], ["Ti", 2.42, 6.16, 7.67], ["Ti", 6.37, 10.43, 0.72], ["Ti", 8.11, 1.34, 0.54], ["Ti", 5.25, 8.06, 12.03], ["Ti", 10.92, 7.78, 6.52], ["Ti", 1.19, 0.3, 5.09], ["Ti", 5.14, 11.04, 10.71], ["Ti", 3.98, 1.11, 3.66], ["Ti", 6.0, 12.49, 4.89], ["Ti", 8.76, 4.84, 9.36], ["Ti", 5.4, 5.79, 3.79], ["Ti", 2.67, 9.37, 11.42], ["Ti", 1.96, 3.47, 5.24], ["Ti", 2.03, 12.16, 11.45], ["Ti", 7.92, 10.15, 5.92], ["Ti", 1.78, 2.45, 2.74], ["Ti", 5.69, 0.0, 1.69], ["Ti", 3.49, 1.49, 6.49], ["Ti", 10.41, 2.52, 9.36], ["Ti", 5.1, 6.65, 6.73], ["Ti", 7.88, 12.16, 11.85], ["Ti", 5.49, 0.49, 11.98], ["Ti", 4.65, 8.28, 9.18], ["Ti", 10.65, 10.02, 4.77], ["Ti", 0.07, 0.9, 0.86], ["Ti", 1.47, 5.19, 2.51], ["Ti", 4.29, 5.07, 9.27], ["Ti", 12.52, 4.98, 4.64], ["Ti", 9.0, 3.52, 2.04], ["Ti", 11.06, 7.51, 3.88], ["Ti", 10.39, 12.34, 0.26], ["Ti", 8.5, 2.07, 5.34], ["Ti", 2.58, 6.99, 0.12], ["Ti", 12.35, 0.07, 7.74], ["Ti", 4.9, 1.95, 9.0], ["Ti", 9.31, 12.83, 9.43], ["Ti", 1.73, 10.98, 0.96], ["Ti", 9.48, 3.7, 11.97], ["Ti", 2.34, 3.97, 11.16], ["Ti", 10.05, 0.91, 2.68], ["Ti", 8.02, 7.84, 9.95], ["Ti", 5.7, 8.19, 2.21], ["Ti", 6.84, 5.58, 11.34], ["Ti", 3.96, 11.22, 2.65], ["Ti", 11.7, 2.74, 6.29], ["Ti", 2.93, 6.39, 4.91], ["Ti", 5.15, 10.19, 6.8], ["Ti", 5.8, 5.73, 0.9], ["Ti", 12.59, 6.98, 1.59], ["Ti", 12.26, 9.69, 7.84], ["Ti", 3.19, 1.09, 0.6], ["Ti", 5.48, 2.79, 1.87], ["Ti", 7.83, 2.01, 8.33], ["Ti", 8.08, 6.43, 2.87], ["Ti", 12.7, 9.92, 11.05], ["Ti", 0.27, 7.16, 11.25], ["Ti", 6.38, 8.24, 4.94], ["Ti", 0.78, 8.64, 5.82], ["Ti", 5.24, 3.13, 4.91], ["Ti", 3.83, 9.26, 4.59], ["Ti", 7.85, 7.86, 0.13], ["Ti", 0.65, 5.25, 9.52], ["Ti", 7.19, 1.37, 3.28], ["Ti", 10.93, 7.38, 9.47], ["Ti", 9.7, 10.07, 10.66], ["Ti", 8.49, 9.36, 2.77], ["Ti", 10.86, 8.2, 12.21], ["Ti", 12.6, 11.93, 2.96], ["Ti", 11.01, 5.53, 0.05], ["Ti", 6.67, 4.12, 7.0], ["Ti", 9.67, 5.16, 5.09], ["Ti", 7.55, 2.07, 10.93]]}, "run_times": ["melting and quenching, on the learned potential PET-MAD-XS, 3 runs (144 atoms): 725 to 834 s each on 4 vCPUs (Intel Xeon).", "relaxations with the learned potential PET-MAD, and not DFT, 4 runs (144 to 192 atoms): 14 to 44 s each on 4 vCPUs (AMD EPYC, Intel Xeon).", "PBEsol relaxation, in VASP, 4 runs (144 to 192 atoms): 1,477 to 3,215 s each on 32 vCPUs (AMD EPYC, Intel Xeon).", "r²SCAN single point with optical matrix elements, in VASP, 6 runs (144 to 192 atoms): 1,667 to 2,782 s each on 32 vCPUs (AMD EPYC).", "PBEsol single point with optical matrix elements, in VASP, 6 runs (144 to 192 atoms): 960 to 2,554 s each on 32 vCPUs (AMD EPYC).", "LDA single point with optical matrix elements, in VASP, 6 runs (144 to 192 atoms): 931 to 2,805 s each on 32 vCPUs (AMD EPYC, Intel Xeon)."]}